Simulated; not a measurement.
{"formula": "TlBaVS4", "space_group": "P2_1/m", "property": "orbital make-up of the electronic states", "method": {"name": "r²SCAN+rVV10, with Löwdin's projections of the states", "program": "our DFT code", "known_error": "In our tests on 61 crystals, our DFT code and VASP agreed within 0.05 eV on a centre and 1 point on a share nine times in ten, but another choice of orbitals often changes a share by 10 to 60% of itself, and typically moves a centre by 0.1 eV, or by 0.3 for an early metal's d and 0.7 for a metal's p."}, "notes": ["Our DFT code projects the states on free atoms' orbitals, made orthogonal by Löwdin's method, and our own script averages over energy, so counts and shares are approximate.", "A shell's centre is the mean energy of the middle 80% of its filled states, over all its element's atoms, and its marks are the means around their 10% and 90% points. Its count includes its share of the bonds, so a formally empty shell has one too.", "Energies are from the valence-band top, and states are counted down to −17 eV. A shell may have gaps between its marks, so its centre is a mean and needn't be a level. Weight in a distant band can pull a mark far out, and the centre too.", "The shares of the highest filled and the lowest empty state are means over any states that are degenerate with them. Those within 0.3 eV can differ, since a flatter band nearby can outweigh that state.", "The rest of the states lies in shells that aren't named, such as most elements' outer s, or in no orbital, as between the atoms. Most metals' empty p shells aren't projected on, so their neighbours' counts and shares take in part of that weight.", "The empty d shell of Ba is projected on for the shares, and not for the counts.", "The d shell of Ba is wide enough to take in part of the neighbours' states, so its weight in the filled states can be too high.", "These states are calculated without spin–orbit coupling, which would split Ba 5p and Tl 6p.", "The remaining notes are on the crystal's structure and ground state.", "The gap in r²SCAN+rVV10 is typically 20 to 30% too narrow, by our tests."], "values": {"filled_shells": {"Tl 6s": {"electrons_per_atom": 1.9, "centre_eV": -3.66, "lower_mark_eV": -4.8, "upper_mark_eV": -0.9}, "Tl 6p": {"electrons_per_atom": 0.9, "centre_eV": null, "lower_mark_eV": null, "upper_mark_eV": -1.1}, "Ba 5p": {"electrons_per_atom": 6.0, "centre_eV": -11.94, "lower_mark_eV": -12.7, "upper_mark_eV": -11.0}, "V 3d": {"electrons_per_atom": 3.8, "centre_eV": -2.26, "lower_mark_eV": null, "upper_mark_eV": -1.4}, "S 3p": {"electrons_per_atom": 4.7, "centre_eV": -1.79, "lower_mark_eV": -3.2, "upper_mark_eV": -0.5}}, "shares_within_0.3_eV_of_the_valence_band_top_percent": {"S 3p": 93, "Ba 5d": 2, "V 3d": 2, "Tl 6p": 1, "Tl 6s": 1, "the rest": 2}, "shares_within_0.3_eV_of_the_conduction_band_bottom_percent": {"V 3d": 67, "S 3p": 20, "Tl 6p": 4, "Ba 5d": 4, "the rest": 4}, "shares_of_the_highest_filled_state_percent": {"S 3p": 96, "V 3d": 1, "Ba 5d": 1, "the rest": 1}, "shares_of_the_lowest_empty_state_percent": {"V 3d": 69, "S 3p": 16, "Tl 6p": 5, "Ba 5d": 5, "the rest": 5}}, "structure": {"cell": {"a": 6.699, "b": 6.687, "c": 8.938, "beta": 108.2}, "sites": [["Tl", "2e", 0.1961, 0.25, 0.425], ["Ba", "2e", 0.2774, 0.25, 0.9676], ["V", "2e", 0.682, 0.25, 0.7819], ["S", "2e", 0.8363, 0.25, 0.0347], ["S", "2e", 0.9023, 0.25, 0.6544], ["S", "4f", 0.5205, 0.0034, 0.2785]], "relaxed_in": "r²SCAN+rVV10", "starting_structure": "a calculated one from the Alexandria database"}, "ground_state": {"method": "r²SCAN+rVV10", "program": "our DFT code", "energy_above_hull_meV_per_atom": 0, "magnetic_order": "none"}, "notes_on_the_results": {"notes": ["Part of Tl 6p lies far down, among the s bands, which pull its lower mark down to −12.1 eV, and can pull its centre too, which comes out at −4.30 eV, so neither is given as a value.", "Part of V 3d lies far down, among the s bands, which pull its lower mark down to −5.6 eV, so that isn't given as a value.", "The highest energy at which Ba 5p holds most of the states is −11.90 eV, with no empty range between that and the next filled states."]}, "run_times": {"this_property": ["Our DFT code, r²SCAN+rVV10 single point with density of states, 2 runs (14 atoms, 48 k-points, 567-point k-mesh for the density of states): 45 to 48 s each on 16 vCPUs (Intel Xeon).", "Of these, the runs added for the analysis of the shells (methods run: r²SCAN+rVV10) used 13 vCPU-minutes.", "Of these, the runs added for the analysis of the band edges (methods run: r²SCAN+rVV10) used 12 vCPU-minutes.", "A calculation may also rest on runs that weren't added for it."]}}